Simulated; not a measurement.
{"fragment": "SiH3", "formula": "SiH3", "face": "Ru(0001)", "about": "Part of a network of reactions for the thermal atomic layer deposition of Ru on itself. The slab was cut from the crystal at rev-vdW-DF2's lattice (a = 2.711, c = 4.276 Å), and is 6.4 Å thick, with its lowest 50% of atoms held. In rev-vdW-DF2's tests of this slab with Cl, CO and an adatom, a finer k-mesh than the energies' moved an energy of adsorption by up to 0.01 eV (0.5%), a wider cell (where the site was the same) by 0.01 eV (0.6%), and more held layers by 0.07 eV (3.3%), where the percentages are of those energies' mean size.", "method": "Plane-wave PAW DFT. rev-vdW-DF2 made the structures and vibrations, from starts that learned potentials proposed, and r²SCAN+rVV10, optB88-vdW and RPBE are single points on those structures. optB88-vdW is close kin to rev-vdW-DF2, so their agreement shows little, and RPBE has no dispersion, so it binds large fragments too weakly. A star marks what is adsorbed. Each fragment is alone in its cell on a clean face, where a film that grows is crowded and rough. Energies are electronic, with no zero-point energy unless they say so. The slab is Ru64, with its lowest 32 atoms held, in a cell of 1.02 nm² by 22.5 Å, with a dipole correction. Its k-mesh is 2×2 shifted for structures and 3×3 shifted for energies, which are extrapolated from a Gaussian smearing of 0.2 eV. Each energy had a search for lower electronic states. rev-vdW-DF2's also tested for a magnet, and the other methods have spin only where it found one. Free molecules and solids were relaxed in rev-vdW-DF2 too, in cells and meshes of their own, and each method has one cutoff for them and the slab. Atoms count as bonded within 1.22 times the sum of their covalent radii plus 0.1 Å, and hollows of different stacking aren't told apart. Wavenumbers are with the slab held still, so by the reduced mass the stretch of a bond to one of its atoms is too low, by up to about half where that atom is much the lighter.", "search": "The learned potential PET-MAD relaxed 32 starts, which were made by docking it at random sites. It then tried 16 changes to the lowest. Another learned potential relaxed 96 more starts. DFT relaxed 2 of the proposed structures.", "known_errors": ["Against 9 binding energies of H, O and small molecules on Ru, Rh and Ir, derived from measurements, the mean absolute error was 0.33 eV (29% of the mean size) in rev-vdW-DF2, 0.49 (43%) in r²SCAN+rVV10, 0.33 (29%) in optB88-vdW and 0.29 (25%) in RPBE. In rev-vdW-DF2, all of them were too strong. RPBE's error is mostly that of NH₃ and two alkanes, which it binds too weakly or not at all. In rev-vdW-DF2, 7 differences between them of over 0.2 eV (0.61 on average) were 25% off, and 100% had the right sign. So rev-vdW-DF2 missed our pass mark (0.2 eV and 25%, with differences under 50% off and 85% right in sign). Trends between faces are barely tested. No measured case had a halogen, a precursor or a large ligand, or was on Mo or a compound.", "A random 75 early fragments were searched again, about three times as hard and from another seed. In rev-vdW-DF2 that found a state over 0.1 eV lower (3% of a mean formation energy) in 6 of them, by at most 0.8 eV. The larger ones among them had had about 50 to 65 starts on PET-MAD, where later ones have 112."], "first_starts_that_became_something_else_on_PET-MAD": {"3 H* + Si*": 5, "SiH* + 2 H*": 1}, "formation_energy_eV": {"reaction": "SiH4(g) → SiH3* + 0.5 H2(g)", "rev-vdW-DF2": -2.6, "r²SCAN+rVV10": -2.98, "optB88-vdW": -2.37, "RPBE": -1.96, "range": "1.02 eV, 41% of their mean size (0.61 eV without RPBE)", "signs": "agree"}, "in_rev-vdW-DF2": {"bonded": "Si to 3 Ru; H to 1 Ru (×2)", "bonds_to_the_slab_Å": {"Si1–Ru(s)": [2.35, 2.39, 2.39], "H2–Ru(s)": [1.69], "H4–Ru(s)": [1.69]}, "own_bonds_Å": {"Si1–H2": 1.87, "Si1–H3": 1.49, "Si1–H4": 1.88}, "bader_charge_e": 0.23, "bader_charges_e": {"Si1": 1.42, "H2": -0.29, "H3": -0.61, "H4": -0.29}, "work_function_eV": {"clean": 5.3, "with_it": 5.05}, "d_band_centre_of_the_bonded_atoms_when_clean_eV": -1.46, "largest_move_of_a_slab_atom_Å": 0.11, "wavenumbers_cm-1": "199 205 330 366 376 464 495 663 703 1731 1733 2140", "poses_and_their_eV_above_it_on_the_structures_mesh": [["Si to 3 Ru; H to 1 Ru (×2)", 0.0], ["Si to 3 Ru; H to 1 Ru (×2)", 0.11]], "structure_Å": "Si1 0.00 0.00 1.78; H2 -1.71 -0.77 1.75; H3 0.02 -0.01 3.27; H4 -0.19 1.87 1.75; Ru(s) -1.48 -0.78 0.08; Ru(s) -0.06 1.68 0.08; Ru(s) 1.37 -0.79 0.04"}, "run_times": ["a search for a fragment's poses with the learned potential PET-MAD (68 atoms): 102 s on 16 vCPUs (AMD EPYC).", "relaxations with a learned potential, and not DFT (68 atoms): 13 s on one shared H100.", "rev-vdW-DF2 relaxation of a slab, 3 runs (64 to 68 atoms): 29 to 40 s each on 16 vCPUs (AMD EPYC).", "rev-vdW-DF2 single point on a slab, with a search for lower electronic states, 3 runs (64 to 68 atoms): 16 to 310 s each on 16 vCPUs (AMD EPYC).", "r²SCAN+rVV10 single point on a slab, with a search for lower electronic states, 2 runs (64 to 68 atoms): 127 to 130 s each on 16 vCPUs (AMD EPYC).", "optB88-vdW single point on a slab, with a search for lower electronic states, 2 runs (64 to 68 atoms): 32 to 37 s each on 16 vCPUs (AMD EPYC).", "RPBE single point on a slab, with a search for lower electronic states, 2 runs (64 to 68 atoms): 24 to 27 s each on 16 vCPUs (AMD EPYC).", "rev-vdW-DF2 force constants of an adsorbate by finite differences in the DFT code (68 atoms): 207 s on 16 vCPUs (AMD EPYC)."]}